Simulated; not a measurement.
{"formula": "LiF", "space_group": "Fm-3m", "property": "sound speeds, the Debye temperature, and rough estimates of the thermal conductivity", "method": {"name": "Christoffel's equation for sound, starting from the crystal as relaxed in r²SCAN+D3", "program": "dft", "run_in": "r²SCAN+D3", "by_quantity": ["Debye temperature, longitudinal speed of sound, transverse speed of sound: r²SCAN+D3, from the elastic constants"], "in_general": "The elastic constants, from strained cells in the ground state's own method, give the speeds and the Debye temperature. Cahill's model gives the conductivity of a glass, and Slack's formula a rough one for the crystal, with no scattering calculated and the anharmonicity guessed from Poisson's ratio. In our test on 51 measured crystals, with r²SCAN's elastic constants, Slack's was typically off by a factor of 2.6, either way. The ground state's own program gives the stresses. Our own scripts fit the elastic constants to them, and apply the published formulas."}, "structure": {"cell": {"a": 3.959}, "sites": [["Li", "4a", 0, 0, 0], ["F", "4b", 0.5, 0.5, 0.5]], "relaxed_in": "r²SCAN+D3", "starting_structure": "a measured one from the Crystallography Open Database"}, "values": {"longitudinal_sound_speed_of_a_polycrystal_in_km/s": 7.7, "shear_sound_speed_of_a_polycrystal_in_km/s": 4.73, "Debye_mean_of_the_sound_speeds_in_km/s": 5.21, "highest_sound_speed_in_any_direction_in_km/s": 7.92, "lowest_sound_speed_in_any_direction_in_km/s": 4.36, "acoustic_impedance_of_a_polycrystal_in_MRayl": 21.4, "Debye_temperature_from_the_elastic_constants_in_K": 784, "least_lattice_thermal_conductivity_at_300_K_by_Cahill's_model_in_W/(m_K)": 1.73, "lattice_thermal_conductivity_at_300_K_by_Slack's_formula_in_W/(m_K)": 52.9}, "notes_on_the_results": {"notes": ["Sound, from the elastic constants by the DFT code's r²SCAN+D3: in a polycrystal 7.70 km/s lengthwise and 4.73 in shear, from a bulk modulus of 81.8 GPa, a shear modulus of 62.2 GPa and a density of 2.78 g/cm³. Its acoustic impedance is 21.4 MRayl.", "The three waves' speeds in km/s are 7.40, 5.00 and 5.00 along a. Over all directions they range from 4.36 to 7.92.", "Debye temperature: 784 K, from a mean speed of 5.21 km/s, which is over the single crystal's directions and weights the slowest waves most.", "Cahill's model gives 1.73 W/(m K) at 300 K for the conductivity that its lattice would have as a glass, which is roughly the least that it could have.", "Slack's formula gives 53 W/(m K) at 300 K, for 2 atoms in the primitive cell and a Grüneisen parameter of 1.27, which is only guessed from Poisson's ratio, 0.20. No scattering of phonons was calculated."]}, "run_times": {"this_calculation": ["r²SCAN+D3 relaxation in a fixed cell for the elastic constants, 2 runs (2 atoms, 11×11×11 k-mesh, 1 step): 6 to 7 s each on 4 vCPUs (Intel Xeon)."]}}